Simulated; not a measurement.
{"formula": "RbNa6SbO6", "space_group": "R-3m", "property": "relaxed structure and formation energy", "method": {"name": "r²SCAN", "program": "dft", "known_error": "On oxides and halides in our tests, it missed measured formation enthalpies by 0.07 eV per atom and volumes by 1% on average. Its competing phases and elements may have used any of our builds. Put on one zero, their energies agreed within 0.13 meV per atom in nine of ten, but about one magnetic run in fifty ended in another state."}, "notes": ["A learned potential took the relaxation's first steps, and DFT finished it. No distortion of lower symmetry was looked for, except any that an order of spins or orbitals brings, so the crystal may be unstable against one.", "The values with spin–orbit coupling rest on a further run, with no atom moved. All the others leave it out.", "The hull is built from a list of measured and predicted phases of these elements, in the same method. Most of those were relaxed by a learned potential and then loosely by DFT, which in a few left the potential's cell as it was.", "The formation energy is relative to bcc Rb, bcc Na, rhombohedral Sb and O₂ molecules.", "Our list of phases has no other structure of this formula, so none was compared.", "The gap in r²SCAN is typically 20 to 30% too narrow, by our tests."], "values": {"formation_energy_eV_per_atom": -1.561, "energy_above_hull_meV_per_atom": 49, "cohesive_energy_eV_per_atom": 3.48, "band_gap_eV": 2.51, "gap_is_direct": true, "least_direct_gap_eV": 2.51, "density_g_per_cm3": 3.76, "volume_Å3_per_atom": 13.91, "magnetic_order": "none", "formation_energy_with_spin_orbit_eV_per_atom": -1.558, "band_gap_with_spin_orbit_eV": 2.51, "least_direct_gap_with_spin_orbit_eV": 2.51, "dimensions_of_bonding": 3, "is_polar": false, "nearest_neighbours_Å": {"Sb–O": 2.05, "Na–O": 2.25, "Rb–O": 3.16}, "neighbours": {"Rb": "6 O at 3.16 Å [6 more O at 3.71 Å]", "Na": "4 O (2 at 2.25 and 2 at 2.29 Å) [NaO₄, with angles of 81, 98, 110 and 131°]", "Sb": "6 O at 2.05 Å [SbO₆ octahedron]", "O": "1 Sb at 2.05 Å, 4 Na (2 at 2.25 and 2 at 2.29 Å) and 1 Rb at 3.16 Å"}, "shortest_distances_of_other_pairs_Å": {"Na–Na": 2.59, "Na–Sb": 3.16, "Rb–Na": 3.34, "Rb–Sb": 3.88}, "lowest_mixture_of_other_formulas": [{"formula": "Na5SbO5", "space_group": "C2/c", "share_of_atoms": 0.629, "formation_energy_eV_per_atom": -1.71, "structure_is_by_analogy": true}, {"formula": "Na2O", "space_group": "Fm-3m", "share_of_atoms": 0.214, "formation_energy_eV_per_atom": -1.356, "structure_is_from": "the Materials Project"}, {"formula": "Rb5SbO5", "space_group": "C2/c", "share_of_atoms": 0.157, "formation_energy_eV_per_atom": -1.556, "structure_is_by_analogy": true}], "energy_above_that_mixture_meV_per_atom": 49}, "structure": {"cell": {"a": 9.32, "c": 7.764}, "sites": [["Rb", "3a", 0, 0, 0], ["Na", "18g", 0.3389, 0, 0.5], ["Sb", "3b", 0, 0, 0.5], ["O", "18h", 0.1033, 0.8967, 0.654]], "relaxed_in": "r²SCAN", "before_relaxation": {"source": "a calculated one, made by putting other elements into a structure from the Materials Project or the Crystallography Open Database and relaxing it with the learned potential PET-OMat", "space_group": "R-3m", "cell": {"a": 9.477, "c": 7.882}, "sites": [["Rb", "3a", 0, 0, 0], ["Na", "18g", 0.3376, 0, 0.5], ["Sb", "3b", 0, 0, 0.5], ["O", "18h", 0.1035, 0.8965, 0.654]]}}, "notes_on_the_results": {"notes": ["Through its 4 O, Na shares edges with 3 Na and 1 Sb, and corners with 6 Na (Na–O–Na 89 to 125°) and 2 Sb. Through its 6 O, Sb shares edges with 6 Na, and corners with 12 Na. That count leaves out Rb.", "No moments survive from a start with parallel spins.", "The band gap is direct, at Γ."]}, "run_times": {"relaxation_and_ground_state": ["The learned potential PET-MAD, first guess at the structure, which DFT may not use (14 atoms): 10 s on 4 vCPUs (AMD EPYC).", "r²SCAN single point, 3 runs (14 atoms): from 7 s (54 k-points) to 12 s (208 k-points) on 4 vCPUs (Intel Xeon), summing to 28 s.", "r²SCAN relaxation (14 atoms, 54 k-points, 5 steps): 10 s on 4 vCPUs (Intel Xeon).", "r²SCAN single point with band energies, 2 runs (14 atoms, 54 k-points): 7 s (bands at 3 k-points) and 12 s (bands at 62 k-points) on 4 vCPUs (Intel Xeon).", "r²SCAN+SOC single point with band energies (14 atoms, 54 k-points, bands at 6 k-points): 5 s on 16 vCPUs (AMD EPYC).", "Together these used 5.8 vCPU-minutes."]}}